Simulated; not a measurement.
{"film": "amorphous GeSe₂", "guest": "Co", "charge": "+1", "method": "Plane-wave PAW DFT in our DFT code, at Γ, in fixed periodic cells with one added atom of the guest. Many starts were proposed by a learned potential, and r²SCAN found every structure here, with a cutoff of 330 eV, coarse grids and a held total spin. Energies are single points at those structures, with a free spin and the program's search for lower electronic states, in r²SCAN, r²SCAN+rVV10 and PBEsol at 570 eV, and in HSE06 and DD-PBE0 at 510 eV. (The cutoffs are smooth, and the program's warnings quote their upper ends, 10% higher.) Another method may prefer another site, spin or path than r²SCAN's. DD-PBE0 is PBE0 with 1/ε∞ of exact exchange, here 0.18. A full shell with a wide gap was tested for a magnetic state only in r²SCAN. There is no spin–orbit coupling, and no thermal or zero-point term. A cell's highest filled and lowest empty Kohn–Sham levels are given where they lie at the guest, shifted for its images, which can put them outside the gap.", "cells": "The film is modelled by 6 periodic cells, with no surface, which were chosen from 10 for a low energy and a wide gap. First a learned NEP potential quenched them from the melt at a median rate of about 0.5 K/ps under 0.3 GPa, and the learned PET-MAD-S 1.6 annealed those. r²SCAN, in an earlier build of our DFT code, then aged each by keeping whichever of over 100 local disturbances lowered it, and r²SCAN+rVV10 relaxed it to zero stress. This record uses 3 of them. ", "check_against_measurements": "This film and charge haven't been checked. In the method's main check, which it missed, singly charged ions' barriers in SiO₂ and As₂Se₃ were about a quarter too low. Six looser comparisons were from 56% too low to 31% too high, and four disputed or doubtful measurements were missed by factors of 2 to 9.", "known_errors": "Cells' barriers scatter by a median 21% of their mean. A missed chain leaves a barrier too high, and a missed site too low. Searched twice as hard from another seed, 11 barriers under 2.8 eV moved by a mean of 7% (37% at worst). Higher ones are usually too high: 11 moved by a mean of 12% (39% at worst), mostly downwards. The RPA, at r²SCAN's structures, differed from 113 full shells' barriers by a mean of 4%, and VASP's r²SCAN from 14 barriers by 1%. In cells four times as large, 9 barriers at charge +1 moved by a mean of 1.4%, and 3 other saddles weren't found again. Real films have rarer and deeper traps, and other defects, than a few small cells do.", "film_alone": {"atoms_in_a_cell": {"Ge": 34, "Se": 68}, "density_g_per_cm3": 4.15, "r²SCAN_permittivity_at_Γ_as_a_median_of_three_cells": {"static": 7.86, "optical": 5.7}, "flaws_summed_over_these_cells": {"Ge with 2 bonds": 5, "Ge with 3 bonds": 3, "Se with 3 bonds": 4, "Se with 1 bonds": 1}}, "definitions": "A cell's barrier is the highest top on the lowest chain of hops found that takes the guest from its lowest site to a site at least 10 Å away, and counts from the lowest site. The search, in r²SCAN, pulled the guest from the low sites in many directions, ran elastic bands between some of them, converged the saddles that mattered, and relaxed to both sides of each. The other methods were run only at the first site and r²SCAN's one or two highest tops, so they can miss their own highest. It's that atom's own barrier, with no field and no other defect. The charge is the whole cell's, and the barrier has no correction for its images. The film's strain energy is that of its atoms as they stand, with the guest taken away, over the untouched film. Its lasting change compares the last site with the first, each emptied and relaxed. Two of the film's atoms count as bonded up to 0.33 Å over their covalent radii's sum, unless both are Si, Ge, B or P and they share two or more N, O or C neighbours. A bond is listed as broken or made only if their distance also changes by over 0.5 Å, and a metal's contacts with metals, Si or Ge aren't listed.", "this_charge's_mean_energy_over_the_stablest_at_mid-gap_eV": {"r²SCAN": 0.66, "HSE06": 0.66}, "mean_barrier_eV": {"r²SCAN": 1.08, "r²SCAN+rVV10": 1.08, "PBEsol": 1.3, "HSE06": 1.0, "DD-PBE0": 1.02}, "methods_spread_percent_of_r²SCAN's": 28, "methods_agree_on_the_cells'_order": false, "rates": {"about": "log₁₀ of the rate a second of such a move, from each method's mean barrier, with an assumed prefactor of 10¹³ a second, no field, and the film and the charge unchanged. An error of 0.2 eV is 1.5 powers of ten at 400 °C.", "100 °C": {"r²SCAN": -1.6, "r²SCAN+rVV10": -1.6, "PBEsol": -4.6, "HSE06": -0.5, "DD-PBE0": -0.8, "r²SCAN's_slowest_and_fastest_cells": [-5.7, 0.7]}, "400 °C": {"r²SCAN": 4.9, "r²SCAN+rVV10": 4.9, "PBEsol": 3.3, "HSE06": 5.5, "DD-PBE0": 5.4, "r²SCAN's_slowest_and_fastest_cells": [2.7, 6.2]}}, "by_cell": {"cell 1": {"search": "260 pulls and 15 bands met 148 sites and 20 converged saddles, in 12,175 force calls, of which the last 4,044 gained little or nothing.", "barrier_eV": {"r²SCAN": 0.91, "r²SCAN+rVV10": 0.91, "PBEsol": 1.41, "HSE06": 0.57, "DD-PBE0": 0.69}, "r²SCAN": {"lowest_site": {"film's_bonds_changed": {"broken": {"Ge–Se": 1}}, "neighbours_Å": "Se 2.28, Ge 2.37, Ge 2.38, Se 2.40, Se 2.40", "guest's_Bader_charge_e": 0.46, "cell's_moment_μB": 2.0, "guest's_Hirshfeld_moment_μB": 1.66, "lowest_empty_level": {"share_on_the_guest": 0.59}, "film's_strain_energy_eV": 1.7, "atoms_within_3.6_Å_of_the_guest_xyz": "Se -1.97 0.65 -0.94; Ge 0.66 2.27 0.24; Ge -0.35 -2.19 -0.88; Se -0.41 -0.32 2.34; Se 2.34 -0.52 0.04"}, "highest_top": {"distance_from_the_lowest_site_Å": 4.8, "film's_bonds_changed_since_then": {"made": {"Ge–Se": 1}}, "neighbours_Å": "Se 2.42, Se 2.43, Se 2.44, Se 2.56", "guest's_Bader_charge_e": 0.63, "cell's_moment_μB": 2.0, "guest's_Hirshfeld_moment_μB": 1.95, "highest_filled_level": {"share_on_the_guest": 0.6}, "film's_strain_energy_eV": 0.44, "atoms_within_3.6_Å_of_the_guest_xyz": "Se 0.44 -0.46 -2.34; Se -0.19 -1.63 1.79; Se -1.57 1.87 -0.04; Se 2.21 0.98 0.84; Ge 1.86 -0.72 2.50; Se -0.04 3.29 -1.12; Ge 0.66 1.88 -2.93"}, "hops": [{"top_eV": 0.59, "neighbours_at_the_top_Å": "Se 2.31, Ge 2.34, Se 2.47, Ge 2.47, Se 2.84", "next_site_eV": 0.45, "neighbours_there_Å": "Ge 2.41, Se 2.47, Se 2.48, Se 2.53, Se 2.69", "guest_moves_Å": 1.7, "film's_largest_move_Å": 1.1, "lesser_sites_passed": 1}, {"top_eV": 0.74, "neighbours_at_the_top_Å": "Se 2.43, Se 2.58, Ge 2.63, Se 2.68, Se 2.71, Se 2.96", "next_site_eV": 0.48, "neighbours_there_Å": "Se 2.40, Se 2.47, Se 2.49, Se 2.55, Se 2.63", "guest_moves_Å": 2.0, "film's_largest_move_Å": 1.0, "lesser_sites_passed": 1}, {"top_eV": 0.91, "neighbours_at_the_top_Å": "Se 2.42, Se 2.43, Se 2.44, Se 2.56", "next_site_eV": 0.39, "neighbours_there_Å": "Se 2.43, Se 2.44, Se 2.54, Se 2.65, Se 2.85", "guest_moves_Å": 3.2, "film's_largest_move_Å": 0.5, "lesser_sites_passed": 2}, {"top_eV": 0.85, "neighbours_at_the_top_Å": "Ge 2.37, Se 2.46, Se 2.48, Se 2.49, Ge 2.86, Se 2.93", "next_site_eV": 0.53, "neighbours_there_Å": "Se 2.49, Se 2.50, Ge 2.54, Se 2.58, Se 2.74, Se 2.86", "guest_moves_Å": 3.4, "film's_largest_move_Å": 0.4, "lesser_sites_passed": 2}, {"top_eV": 0.69, "top_is": "the highest point of a pull or a band, as no saddle converged", "neighbours_at_the_top_Å": "Se 2.37, Se 2.37, Se 2.39", "next_site_eV": 0.5, "neighbours_there_Å": "Se 2.38, Se 2.38, Se 2.43, Se 2.62", "guest_moves_Å": 1.8, "film's_largest_move_Å": 1.1}], "film's_bonds_changed_at_the_end": {"made": {"Ge–Se": 1}}, "lasting_change_in_the_film_eV": 0.0}}, "cell 2": {"search": "371 pulls and 17 bands met 154 sites and 44 converged saddles, in 16,615 force calls, of which the last 3,944 gained little or nothing.", "barrier_eV": {"r²SCAN": 0.95, "r²SCAN+rVV10": 0.94, "PBEsol": 1.03, "HSE06": 1.15, "DD-PBE0": 1.08}, "r²SCAN": {"lowest_site": {"film's_bonds_changed": "none", "neighbours_Å": "Se 2.44, Se 2.44, Se 2.46, Ge 2.47, Se 2.59, Se 2.87", "guest's_Bader_charge_e": 0.64, "cell's_moment_μB": 2.0, "guest's_Hirshfeld_moment_μB": 1.96, "lowest_empty_level": {"share_on_the_guest": 0.56}, "film's_strain_energy_eV": 0.69, "atoms_within_3.6_Å_of_the_guest_xyz": "Se -0.75 1.71 -1.57; Se 0.84 -0.81 2.15; Se -1.24 -1.64 -1.35; Ge 1.57 1.45 1.24; Se 2.26 -0.56 -1.14; Se -2.46 0.27 1.46; Ge 2.29 -2.06 0.71; Ge -2.85 1.77 -0.37; Ge -2.86 -1.88 0.50"}, "highest_top": {"distance_from_the_lowest_site_Å": 5.0, "film's_bonds_changed_since_then": {"broken": {"Ge–Se": 1, "Se–Se": 1}, "made": {"Ge–Se": 1}}, "neighbours_Å": "Se 2.22, Ge 2.27, Se 2.49, Se 2.76, Se 2.84, Se 2.88", "guest's_Bader_charge_e": 0.58, "cell's_moment_μB": 2.0, "guest's_Hirshfeld_moment_μB": 1.76, "lowest_empty_level": {"share_on_the_guest": 0.15}, "film's_strain_energy_eV": 1.68, "atoms_within_3.6_Å_of_the_guest_xyz": "Se -1.32 1.07 1.43; Ge 0.54 -1.75 1.35; Se 1.71 -1.67 -0.70; Se 1.79 1.79 1.09; Se -0.26 0.58 -2.76; Se -2.34 -1.48 -0.78"}, "hops": [{"top_eV": 0.67, "top_is": "the highest point of a pull or a band, as no saddle converged", "neighbours_at_the_top_Å": "Se 2.34, Se 2.35, Ge 2.42, Se 2.67, Se 2.96", "next_site_eV": 0.1, "neighbours_there_Å": "Se 2.33, Ge 2.34, Se 2.37, Se 2.46", "guest_moves_Å": 1.3, "film's_largest_move_Å": 1.5}, {"top_eV": 0.81, "top_is": "the highest point of a pull or a band, as no saddle converged", "neighbours_at_the_top_Å": "Se 2.36, Se 2.38, Se 2.40", "next_site_eV": 0.53, "neighbours_there_Å": "Ge 2.39, Se 2.40, Se 2.42, Se 2.46, Se 2.51", "guest_moves_Å": 4.2, "film's_largest_move_Å": 1.4, "lesser_sites_passed": 3}, {"top_eV": 0.95, "neighbours_at_the_top_Å": "Se 2.22, Ge 2.27, Se 2.49, Se 2.76, Se 2.84, Se 2.88", "next_site_eV": 0.66, "neighbours_there_Å": "Se 2.36, Se 2.39, Se 2.46, Se 2.64, Ge 2.97", "guest_moves_Å": 1.7, "film's_largest_move_Å": 0.8, "lesser_sites_passed": 1}, {"top_eV": 0.86, "neighbours_at_the_top_Å": "Se 2.24, Se 2.39, Se 2.56, Ge 2.74, Se 3.02, Ge 3.05", "next_site_eV": 0.4, "neighbours_there_Å": "Se 2.34, Ge 2.38, Se 2.44, Se 2.49", "guest_moves_Å": 3.8, "film's_largest_move_Å": 0.7, "lesser_sites_passed": 1}, {"top_eV": 0.78, "neighbours_at_the_top_Å": "Se 2.35, Ge 2.46, Se 2.62, Se 2.64", "next_site_eV": 0.37, "neighbours_there_Å": "Se 2.36, Se 2.51, Se 2.53, Se 2.55", "guest_moves_Å": 2.8, "film's_largest_move_Å": 1.3, "lesser_sites_passed": 3}, {"top_eV": 0.58, "neighbours_at_the_top_Å": "Se 2.31, Se 2.44, Se 2.44", "next_site_eV": 0.44, "neighbours_there_Å": "Se 2.37, Se 2.44, Se 2.45, Se 2.59, Ge 3.02", "guest_moves_Å": 1.2, "film's_largest_move_Å": 1.0}], "film's_bonds_changed_at_the_end": {"broken": {"Se–Se": 1}}, "lasting_change_in_the_film_eV": 0.0}}, "cell 3": {"search": "218 pulls and 14 bands met 124 sites and 14 converged saddles, in 10,459 force calls, of which the last 4,015 gained little or nothing.", "barrier_eV": {"r²SCAN": 1.38, "r²SCAN+rVV10": 1.37, "PBEsol": 1.47, "HSE06": 1.28, "DD-PBE0": 1.29}, "r²SCAN": {"lowest_site": {"film's_bonds_changed": "none", "neighbours_Å": "Se 2.38, Se 2.39, Se 2.41, Ge 2.47, Se 2.51", "guest's_Bader_charge_e": 0.56, "cell's_moment_μB": 2.0, "guest's_Hirshfeld_moment_μB": 1.85, "highest_filled_level": {"share_on_the_guest": 0.52}, "film's_strain_energy_eV": 0.28, "atoms_within_3.6_Å_of_the_guest_xyz": "Se 0.99 1.56 -1.49; Se -2.19 -0.26 0.93; Se 0.32 -2.12 -1.10; Ge 2.25 0.96 0.31; Se 1.00 -0.15 2.30; Ge -2.70 2.13 0.89"}, "highest_top": {"distance_from_the_lowest_site_Å": 8.6, "film's_bonds_changed_since_then": "none", "neighbours_Å": "Ge 2.36, Se 2.43, Se 2.43, Se 2.53, Ge 3.06", "guest's_Bader_charge_e": 0.57, "cell's_moment_μB": 2.0, "guest's_Hirshfeld_moment_μB": 1.92, "film's_strain_energy_eV": 0.32, "atoms_within_3.6_Å_of_the_guest_xyz": "Ge -0.35 -1.10 2.06; Se 1.81 0.18 1.61; Se -1.49 0.80 -1.75; Se -0.77 -2.41 0.04; Ge -2.89 0.95 0.25; Se -1.85 0.69 2.40; Se -0.04 3.42 0.55; Ge -0.71 3.10 -1.69"}, "hops": [{"top_eV": 0.94, "neighbours_at_the_top_Å": "Se 2.34, Se 2.36, Ge 2.48, Ge 2.81, Ge 2.88, Se 2.95", "next_site_eV": 0.35, "neighbours_there_Å": "Ge 2.31, Se 2.43, Se 2.43, Se 2.49, Se 2.52, Ge 2.98", "guest_moves_Å": 3.6, "film's_largest_move_Å": 0.6, "lesser_sites_passed": 1}, {"top_eV": 0.66, "neighbours_at_the_top_Å": "Se 2.33, Ge 2.35, Se 2.50, Se 2.51, Se 2.74", "next_site_eV": 0.19, "neighbours_there_Å": "Se 2.32, Se 2.37, Se 2.37, Se 2.37", "guest_moves_Å": 2.9, "film's_largest_move_Å": 0.7, "lesser_sites_passed": 2}, {"top_eV": 1.29, "neighbours_at_the_top_Å": "Se 2.41, Se 2.43, Se 2.54, Se 3.06", "next_site_eV": 0.97, "neighbours_there_Å": "Se 2.41, Se 2.43, Se 2.51, Se 2.58", "guest_moves_Å": 3.6, "film's_largest_move_Å": 0.5, "lesser_sites_passed": 1}, {"top_eV": 1.26, "neighbours_at_the_top_Å": "Se 2.36, Se 2.39, Se 2.49", "next_site_eV": 1.0, "neighbours_there_Å": "Ge 2.33, Se 2.39, Se 2.57, Se 2.67, Ge 2.67, Se 2.72, Se 2.77", "guest_moves_Å": 3.2, "film's_largest_move_Å": 0.8, "lesser_sites_passed": 3}, {"top_eV": 1.38, "neighbours_at_the_top_Å": "Ge 2.36, Se 2.43, Se 2.43, Se 2.53, Ge 3.06", "next_site_eV": 1.04, "neighbours_there_Å": "Se 2.43, Se 2.44, Se 2.48, Se 2.50", "guest_moves_Å": 2.4, "film's_largest_move_Å": 1.4, "lesser_sites_passed": 1}], "film's_bonds_changed_at_the_end": "none", "lasting_change_in_the_film_eV": 0.0}}}, "doubts": ["Some of these results are doubtful; see the notes after them."], "notes_on_the_results": {"doubts": ["At the lowest site in cell 1, the guest binds to or undoes a flaw of the cell's own (Ge with 2 bonds, Ge with 3 bonds), which may hold some of the charge, and may be rarer in a real film.", "At the lowest site in cell 2, the guest binds to or undoes a flaw of the cell's own (Ge with 2 bonds), which may hold some of the charge, and may be rarer in a real film.", "At the lowest site in cell 3, the guest binds to or undoes a flaw of the cell's own (Se with 1 bonds), which may hold some of the charge, and may be rarer in a real film."]}, "run_times": ["further relaxations at one charge, in r²SCAN at the searches' cutoff, in our DFT code, 3 runs (103 atoms): 259 to 307 s each on one H200.", "a stretch of the search for hops, in r²SCAN at the searches' cutoff, in our DFT code, 4 runs (103 atoms): 549 to 4,292 s each on one H200.", "single points in r²SCAN, with the search for lower states, in our DFT code, 10 runs (102 to 103 atoms): 416 to 3,911 s each on 8 vCPUs (AMD EPYC, AMD EPYC 9755, Intel Xeon).", "single points in r²SCAN, then r²SCAN+rVV10, then PBEsol, with the search for lower states, in our DFT code, 9 runs (103 atoms): 537 to 3,449 s each on 8 vCPUs (AMD EPYC, AMD EPYC 9755, Intel Xeon).", "single points in HSE06, then DD-PBE0, with the search for lower states, in our DFT code, 7 runs (103 atoms): 2,334 to 8,380 s each on 16 vCPUs (AMD EPYC, Intel Xeon, Intel Xeon 6975P-C, Intel Xeon Platinum 8488C).", "relaxations of the film with the guest taken out, in r²SCAN at the searches' cutoff, in our DFT code, 3 runs (102 atoms): 363 to 1,007 s each on 4 vCPUs (AMD EPYC, AMD EPYC 9755, Intel Xeon).", "a stretch of the search for hops, in r²SCAN at the searches' cutoff, in our DFT code, 3 runs (103 atoms): 1,768 to 8,298 s each on 16 vCPUs (AMD EPYC, Intel Xeon, Intel Xeon 6975P-C).", "bands that could complete a lower chain, in r²SCAN at the searches' cutoff, in our DFT code, 3 runs (103 atoms): 65 to 128 s each on one H100.", "a stretch of the search for hops, in r²SCAN at the searches' cutoff, in our DFT code (103 atoms): 1,606 s on one H100.", "single points in HSE06, then DD-PBE0, with the search for lower states, in our DFT code, 2 runs (103 atoms): 64 to 100 s each on one H100."]}